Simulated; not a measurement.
{"formula": "TlScSnCl6", "space_group": "P312", "property": "Bader charges", "method": {"name": "r²SCAN+rVV10, with Bader's analysis of the density", "program": "our DFT code", "known_error": "In our tests on over 100 crystals, our DFT code's and VASP's mean charges of an element differed by 0.01 e in the median, and by about 0.3 e at most, in perchlorates, where our DFT code's match a calculation with all the electrons."}, "notes": ["A Bader charge is not an oxidation state: in a salt it's usually smaller, and in an alloy it also counts how the atoms share the space.", "Our own script averages the atoms' charges, and gives any maximum of the density on a bond between two like atoms of a non-metal or metalloid to those atoms.", "The values leave out spin–orbit coupling.", "The remaining notes are on the crystal's structure and ground state.", "The gap of a halide in r²SCAN+rVV10 is typically 25 to 35% too narrow, by our tests."], "structure": {"cell": {"a": 7.027, "c": 6.415}, "sites": [["Tl", "1a", 0, 0, 0], ["Sc", "1d", "1/3", "2/3", 0.5], ["Sn", "1f", "2/3", "1/3", 0.5], ["Cl", "6l", 0.0346, 0.3887, 0.2731]], "relaxed_in": "r²SCAN+rVV10", "starting_structure": "a calculated one from the Alexandria database"}, "values": {"mean_charges_e": {"Tl": 0.79, "Sc": 2.01, "Sn": 1.37, "Cl": -0.7}, "mean_basin_volumes_Å3": {"Tl": 32.8, "Sc": 9.7, "Sn": 22.4, "Cl": 33.5}}, "ground_state": {"method": "r²SCAN+rVV10", "program": "our DFT code", "energy_above_hull_meV_per_atom": 43, "magnetic_order": "none"}, "notes_on_the_results": {"notes": ["The basins leave out 3% of the cell, where the density is under 0.001 electrons per bohr³."]}, "run_times": {"this_property": ["Our DFT code, r²SCAN+rVV10 single point with Bader charges (9 atoms, 150 k-points): 29 s on 4 vCPUs (Intel Xeon)."]}}